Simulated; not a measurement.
{"formula": "K2Tl2SnBr6", "space_group": "C2/m", "property": "effective masses", "method": {"name": "r²SCAN+rVV10 without spin–orbit coupling or phonons, as the bare bands' conductivity masses, averaged over each edge's carriers at 300 K", "program": "The DFT code and BoltzTraP2 26.3.1", "known_error": "Without spin–orbit coupling, masses in compounds of Tl, Pb, Bi, Po or At can be far off, and in our tests on two lead chalcogenides were about four times the measured ones or more."}, "notes": ["A carrier's mass is the harmonic mean over directions.", "The distance to the next band is the least at one k-point, among the states within 0.1 eV of the edge.", "Spin–orbit coupling on its heavy atoms can change the masses markedly.", "Coordinates of k are in the reciprocal axes of the conventional cell.", "The remaining notes are on the crystal's structure and ground state.", "Without spin–orbit coupling, the gap in r²SCAN+rVV10 of a halide of Tl or Pb is typically about 10% too narrow.", "With spin–orbit coupling a gap in r²SCAN+rVV10 is usually too narrow, so it needn't be nearer the real one than the gap without."], "structure": {"cell": {"a": 8.124, "b": 13.431, "c": 7.854, "beta": 109.47}, "sites": [["K", "4g", 0, 0.3386, 0], ["Tl", "4h", 0, 0.1789, 0.5], ["Sn", "2a", 0, 0, 0], ["Br", "4i", 0.2212, 0, 0.7608], ["Br", "8j", 0.2319, 0.1564, 0.2286]], "relaxed_in": "r²SCAN+rVV10", "starting_structure": "a calculated one from the Alexandria database"}, "values": {"electron_mass_mₑ": 0.51, "electron_masses_by_direction_mₑ": {"at 12° from the normal to the ab plane": 0.36, "along b": 0.39, "at 12° from a": 1.7}, "electron_density_of_states_mass_mₑ": 0.6, "effective_density_of_conduction_states_at_300_K_per_cm3": 1.2e+19, "conduction_bottom_at": "zone-boundary point k = (0, 1, 0)", "distance_to_the_next_conduction_band_eV": 0.52, "hole_mass_mₑ": 1.7, "hole_masses_by_direction_mₑ": {"along [101]": 0.67, "along b": 4.6, "at 2° from [10−1]": 33}, "hole_density_of_states_mass_mₑ": 4.8, "effective_density_of_valence_states_at_300_K_per_cm3": 2.6e+20, "valence_top_at": "near k = (0.38, 0, −0.41)", "distance_to_the_next_valence_band_eV": 0.72}, "ground_state": {"method": "r²SCAN+rVV10", "program": "dft", "energy_above_hull_meV_per_atom": 42, "magnetic_order": "none"}, "run_times": {"this_property": ["r²SCAN+rVV10 single point with band energies, 6 runs (11 atoms, 3×3×3 k-mesh): from 7 s (bands at 46 k-points) to 24 s (bands at 320 k-points) on 16 vCPUs (Intel Xeon), summing to 86 s.", "r²SCAN+rVV10 single point with band energies (11 atoms, 3×3×3 k-mesh, bands at 1 k-point): 11 s on 4 vCPUs (Intel Xeon).", "BoltzTraP2, band interpolation and Boltzmann transport (11 atoms, 3 bands, 622 irreducible k-points): 16 s on 4 vCPUs (AMD EPYC).", "Together these used 25 vCPU-minutes."]}}